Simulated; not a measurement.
{"formula": "Ca3Ga2N4", "space_group": "C2/c", "property": "point defect", "of": {"defect": "La on Ca's site", "site": ["Ca", "8f", 0.1163, 0.3647, 0.5449]}, "method": {"name": "r²SCAN supercell at one k-point, searched from several starting structures in PBEsol, corrected for its size, and set against HSE06's band edges", "program": "VASP 6.6.1, with our DFT code for the band edges and the permittivity, and pydefect 0.10.1 for the correction", "known_error": "Twenty donors' levels were 0.15 eV from measured ones on average, but the seven deeper than 0.1 eV were 0.4 off and the worst 1.4; formation energies were 0.5 eV off for Schottky and Frenkel pairs, nearly all in halides, and a like calculation of neutral oxygen vacancies was 0.8 eV off."}, "notes": ["The remaining notes are on the crystal's structure and ground state.", "The gap in r²SCAN is typically 20 to 30% too narrow, by our tests."], "caution": "Some of these results are doubtful; see the notes after them.", "structure": {"cell": {"a": 10.628, "b": 8.321, "c": 5.553, "beta": 91.19}, "sites": [["Ca", "4e", 0, 0.1016, 0.25], ["Ca", "8f", 0.1163, 0.3647, 0.5449], ["Ga", "8f", 0.203, 0.1192, 0.9054], ["N", "8f", 0.1178, 0.325, 0.0185], ["N", "8f", 0.158, 0.0812, 0.568]], "relaxed_in": "r²SCAN", "starting_structure": "a measured one from the Crystallography Open Database"}, "values": {"host_band_gap_eV": 3.18, "stable_charges": [1, 0], "further_charges_may_be_stable": true, "transition_levels": [{"charges": "+1/0", "above_valence_band_eV": null, "below_conduction_band_eV": null}], "formation_energy_with_fermi_level_at_valence_band_top_eV": {"+1": -1.02, "0": null, "-1": 5.49}, "formation_energy_with_fermi_level_in_mid_gap_eV": 0.57, "growth_for_these_energies": {"favours_the_defect": "most", "chemical_potentials_from_elements_at_0_K_eV": {"La": -2.03, "Ca": -1.1}, "in_equilibrium_with": ["N₂ gas at 1000 K and 1 bar", "solid LaN from our own calculations", "solid LaGaN (structure by analogy)"]}, "unpaired_electrons": {"+1": 0, "0": 1}}, "ground_state": {"method": "r²SCAN", "program": "our DFT code", "energy_above_hull_meV_per_atom": 0, "magnetic_order": "none"}, "notes_on_the_results": {"notes": ["Charges from +1 to −3 were calculated, in a supercell of 72 atoms whose images lie 10.0 Å apart. There, at one mean-value k-point, away from Γ, VASP relaxed 20 defect structures with PBEsol, and then, with r²SCAN, the best at each charge that the defect held. A relaxation stops, often at its first step in the second functional, once it is predicted to gain under 4 meV more in the first or 8 meV in the second, and that gain is counted. One that runs out of steps may have up to 50 meV left. The size correction (after Kumagai and Oba) uses a static permittivity of 16 to 23 by axis. Of two sites it is on the one that is lowest at a charge of +1, by 0.44 eV in PBEsol. Its other charges were started only there, and on another site its levels may differ.", "Aligned by the mean electrostatic potential, HSE06's valence-band top lies 0.49 eV below r²SCAN's, and its conduction-band bottom 0.14 eV above r²SCAN's, whose gap is 2.55 eV with the supercell's settings. Unless it is said below, a deep level stays put while those edges move, so its depth changes by that edge's shift.", "It isn't known whether the defect can turn negative.", "At a charge of +1, it has 6 N at 2.43 to 2.95 Å and 1 Ga at 2.94 Å, where Ca had 6 N at 2.40 to 2.94 Å and 1 Ga at 2.87 Å. At a charge of 0 the defect has the localised electron. 37% of its orbital is on one La, with 18% in all on two Ca nearby. The La's 6 bonds to N, of 2.43 to 2.95 Å, change by between −0.06 and +0.12 Å.", "The following capture's numbers are only for information, and aren't settled, since the energy of one of its two charges isn't. At a charge of 0 the defect can capture a hole from the valence-band top, which frees 2.92 eV. The atoms then move, by 1.9 amu^½ Å in mass-weighted distance, and give 0.47 eV to phonons, so the emission peaks at 2.45 eV. Of that relaxation, 0.22 eV is the correction for the cell's size, mostly for the ions' polarisation beyond it. The motion and its forces are only those within the cell. By the forces that set off that motion, the phonons' mean energy is 52 meV, and so the Huang–Rhys factor is 9.0. That makes the band 0.37 eV wide at half its height in the cold, and 0.42 eV at 300 K. The two states' parabolas cross 3.2 eV up, which is the classical barrier to capture without light. Any error in HSE06's gap passes into these energies.", "Where La has a partly filled d or f shell, its levels are less sure, since r²SCAN misplaces such a shell. At a charge of −1 the extra electrons spread widely from each of the search's usual starting structures that settled in PBEsol, whose conduction band lies too low. So four distorted starting structures were relaxed again at a k-point where that band lies 0.35 eV higher. The lowest structure that kept those electrons localised was relaxed in r²SCAN at the usual k-point, and kept them there too.", "At a charge of 0 the electron settles on La, whose empty 4f levels r²SCAN puts too low, so that charge's energy and levels aren't settled.", "These numbers aren't settled, and are only for information. With the Fermi level at the valence-band top, the formation energy came out at 1.90 eV at a charge of 0. A localised carrier's energy is from an orbital of the distorted cell without it, and moves with its band edge from r²SCAN to HSE06. Counted from the valence-band top, the runs put the level (+1/0) at 2.92 eV.", "With the Fermi level at the valence-band top, the formation energy is 9.33 eV at a charge of −2 and 13.34 eV at −3. By these runs those charges are never stable, and in a larger cell the defect may not keep them.", "N₂ is taken as no richer than at 1000 K and 1 bar, and all else is at 0 K. With the Fermi level less than 1.02 eV above the valence-band top its energy is below zero, so it would form until it had pushed the Fermi level back.", "Only the nearest neighbours are listed, so longer bonds may be left out. HSE06 often makes so wide a gap too narrow, by a few tenths of an eV or, in the widest, by over 2 eV, so levels may lie further from one edge or both than is given, and one just inside the true gap may be missed. The edges' error also passes into the formation energies of charged states, and of those with a shallow or localised carrier."]}, "run_times": {"this_property": ["Our DFT code, r²SCAN single point (18 atoms, 36 k-points): 9 s on 4 vCPUs (AMD EPYC).", "Our DFT code, HSE06 single point (18 atoms, 36 k-points): 60 s on 16 vCPUs (AMD EPYC).", "Our DFT code, r²SCAN single point with band energies (18 atoms, 90 k-points, bands at 4 k-points): 18 s on 4 vCPUs (AMD EPYC).", "Our DFT code, r²SCAN DFPT Γ-point phonons, permittivity and Born charges with their ground state (18 atoms, 72 k-points, further k-points of its own for the field's response): 47 s on 16 vCPUs (AMD EPYC).", "pydefect, finite-size charge corrections, 28 runs: 2 to 5 s each on 4 vCPUs, summing to 88 s.", "Its runs, timed or not, include those on the perfect crystal, and any on an element, but not those behind its hull of competing phases."]}}